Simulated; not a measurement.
{"formula": "C26H36Cd2N2Se6", "space_group": "P-1", "property": "relaxed structure and formation energy", "method": {"name": "r²SCAN+rVV10", "program": "dft", "known_error": "On molecular and organic crystals with hydrogen in our tests, none with a Hubbard U, it put 14 formation energies 0.1 eV per atom below their measured enthalpies, and made volumes 5% too small, on average. Its competing phases and elements may have used any of our builds. Put on one zero, their energies agreed within 0.13 meV per atom in nine of ten, but about one magnetic run in fifty ended in another state."}, "notes": ["The hull is built from a list of measured and predicted phases of these elements, in the same method. Most of those were relaxed by a learned potential and then loosely by DFT, which in a few left the potential's cell as it was.", "The formation energy leaves out zero-point energy, which matters with so much hydrogen.", "An organic compound can lie far above the hull and still keep, since its bonds change only over high barriers.", "The groups are judged by their atoms' distances, and leave out bonds to metals.", "A label such as H1 counts that element's sites, in the structure's order.", "Our list of phases has no other structure of this formula, so none was compared.", "The gap in r²SCAN+rVV10 is typically 20 to 30% too narrow, by our tests."], "caution": "Some of these results are doubtful; see the notes after them.", "values": {"formation_energy_eV_per_atom": -0.06, "energy_above_hull_meV_per_atom": 161, "cohesive_energy_eV_per_atom": 4.41, "band_gap_eV": 2.75, "gap_is_direct": false, "least_direct_gap_eV": 2.81, "density_g_per_cm3": 2.18, "volume_Å3_per_atom": 11.39, "magnetic_order": "none", "covalent_groups_of_non_metals_per_formula_unit": {"C4H12N": 2, "C6H4Se2": 3}, "dimensions_of_bonding": 3, "is_polar": false, "nearest_neighbours_Å": {"H–C": 1.08, "C–C": 1.39, "N–C": 1.49, "C–Se": 1.91, "Cd–Se": 2.59}, "neighbours": {"N": "4 C (1 at 1.49 and 3 at 1.50 Å)", "H1, H2, H3, H4, H5, H6, H7, H8, H9, H10, H11, H12, H13, H14, H15, H16, H17 and H18": "1 C at 1.08 to 1.09 Å", "Cd": "4 Se at 2.59 to 2.81 Å [CdSe₄ tetrahedron, angles 98 to 124°]", "C1, C4, C6 and C7": "3 H at 1.09 Å and 1 N at 1.49 to 1.50 Å", "C2, C3, C8, C10, C11 and C12": "1 H at 1.08 to 1.09 Å and 2 C at 1.39 to 1.40 Å (C–C–C 120 to 121°)", "C5, C9 and C13": "2 C at 1.39 to 1.40 Å (117 to 119° apart) and 1 Se at 1.91 to 1.92 Å", "Se1 and Se3": "1 C at 1.91 to 1.92 Å and 1 Cd at 2.59 to 2.61 Å (C–Se–Cd 97 to 103°)", "Se2": "1 C at 1.92 Å and 2 Cd at 2.66 and 2.81 Å"}, "shortest_distances_of_other_pairs_Å": {"Cd–Cd": 3.59}, "lowest_mixture_of_other_formulas": [{"formula": "CH4", "space_group": "I-43m", "share_of_atoms": 0.493, "formation_energy_eV_per_atom": -0.258, "structure_is_from": "the Materials Project"}, {"formula": "C", "share_of_atoms": 0.263}, {"formula": "(NH4)2Se5", "space_group": "P2_1/c", "share_of_atoms": 0.167, "formation_energy_eV_per_atom": -0.278, "structure_is_by_analogy": true}, {"formula": "CdSe", "space_group": "P6_3mc", "share_of_atoms": 0.056, "formation_energy_eV_per_atom": -0.726, "structure_is_from": "the Materials Project"}, {"formula": "NH3", "space_group": "P2_13", "share_of_atoms": 0.022, "formation_energy_eV_per_atom": -0.365, "structure_is_from": "the Materials Project"}], "energy_above_that_mixture_meV_per_atom": 161}, "structure": {"cell": {"a": 8.774, "b": 9.67, "c": 11.556, "alpha": 100.28, "beta": 111.66, "gamma": 107.64}, "sites": [["N", "2i", 0.1889, 0.0177, 0.3044], ["H", "2i", 0.0153, 0.7923, 0.2684], ["H", "2i", -0.101, 0.8906, 0.5647], ["H", "2i", 0.0118, 0.917, 0.1015], ["H", "2i", 0.0704, 0.9956, 0.7301], ["H", "2i", 0.083, 0.3669, 0.1616], ["H", "2i", 0.1877, 0.1017, 0.1478], ["H", "2i", 0.0931, 0.193, 0.3096], ["H", "2i", 0.1319, 0.5185, 0.8446], ["H", "2i", 0.2429, 0.8204, 0.3104], ["H", "2i", 0.237, 0.9353, 0.1453], ["H", "2i", 0.1834, -0.1085, 0.4352], ["H", "2i", 0.2065, 0.513, 0.3902], ["H", "2i", 0.3411, 0.822, 0.7702], ["H", "2i", 0.3852, 0.7196, 0.9522], ["H", "2i", 0.4014, 0.2336, 0.3704], ["H", "2i", 0.4646, 0.0738, 0.3692], ["H", "2i", 0.4047, 0.1442, 0.4933], ["H", "2i", 0.4065, 0.5498, 0.2881], ["Cd", "2i", 0.3898, 0.3829, 0.8298], ["C", "2i", 0.1532, -0.0092, 0.1637], ["C", "2i", 0.0471, 0.4254, 0.0905], ["C", "2i", 0.0749, 0.5096, 0.9132], ["C", "2i", 0.0685, 0.0857, 0.3313], ["C", "2i", 0.1241, 0.4351, 0.0044], ["C", "2i", 0.1553, 0.8688, 0.332], ["C", "2i", 0.3799, 0.1258, 0.3912], ["C", "2i", 0.3349, 0.506, 0.4387], ["C", "2i", 0.3816, 0.4777, 0.559], ["C", "2i", 0.4111, 0.9016, 0.8704], ["C", "2i", 0.437, 0.843, 0.9742], ["C", "2i", 0.4502, 0.5275, 0.381], ["C", "2i", 0.474, 0.0602, 0.895], ["Se", "2i", 0.2132, 0.451, 0.63], ["Se", "2i", 0.2969, 0.3474, 0.021], ["Se", "2i", 0.4435, 0.1394, 0.7509]], "relaxed_in": "r²SCAN+rVV10", "before_relaxation": {"source": "a measured one from the Crystallography Open Database", "space_group": "P-1", "cell": {"a": 8.858, "b": 9.774, "c": 11.761, "alpha": 98.74, "beta": 106.71, "gamma": 109.04}, "sites": [["N", "2i", 0.161, 0.0437, 0.306], ["H", "2i", 0.0022, 0.806, 0.2493], ["H", "2i", 0.0096, 0.9763, 0.5921], ["H", "2i", 0.0381, 0.9964, 0.1087], ["H", "2i", 0.0689, 0.9475, 0.8156], ["H", "2i", 0.1019, 0.4265, 0.1784], ["H", "2i", 0.1046, 0.1743, 0.179], ["H", "2i", 0.1046, 0.1989, 0.4222], ["H", "2i", 0.1152, 0.4801, 0.8444], ["H", "2i", 0.1798, 0.8488, 0.3648], ["H", "2i", 0.1821, 0.8398, 0.2256], ["H", "2i", 0.1915, 0.1007, 0.4986], ["H", "2i", 0.2593, 0.5614, 0.4357], ["H", "2i", 0.3178, 0.838, 0.8036], ["H", "2i", 0.361, 0.7418, 0.9763], ["H", "2i", 0.3728, 0.2223, 0.2942], ["H", "2i", 0.4152, 0.074, 0.309], ["H", "2i", 0.4194, 0.1871, 0.4285], ["H", "2i", 0.4449, 0.5906, 0.3249], ["Cd", "2i", 0.401, 0.3841, 0.8366], ["C", "2i", 0.0479, 0.0691, 0.1828], ["C", "2i", 0.0585, 0.4577, 0.1025], ["C", "2i", 0.0662, 0.4886, 0.9106], ["C", "2i", 0.1067, 0.0968, 0.4195], ["C", "2i", 0.1247, 0.4463, 0.0131], ["C", "2i", 0.1282, 0.8678, 0.2844], ["C", "2i", 0.3611, 0.141, 0.3374], ["C", "2i", 0.3617, 0.5353, 0.4631], ["C", "2i", 0.3933, 0.4832, 0.5637], ["C", "2i", 0.3953, 0.9069, 0.8872], ["C", "2i", 0.4202, 0.8516, 0.9864], ["C", "2i", 0.4684, 0.5521, 0.3994], ["C", "2i", 0.4752, 0.0553, 0.9008], ["Se", "2i", 0.2351, 0.4583, 0.6582], ["Se", "2i", 0.3062, 0.3682, 0.0321], ["Se", "2i", 0.4399, 0.1339, 0.7598]]}}, "measured": ["The calculation began from the structure of COD 7025270 (Turner et al., Dalton Transactions, 2010, doi:10.1039/b926156g)."], "notes_on_the_results": {"notes": ["DFT reaches this structure both by itself and after a learned potential has taken the relaxation's first steps. No distortion of lower symmetry was looked for, except any that an order of spins or orbitals brings, so the crystal may be unstable against one.", "The crystal's relaxation moved far from the starting structure.", "Its volume ends 8% smaller than in the measured structure from which it began.", "Through its 4 Se, Cd shares an edge with 1 Cd. That count leaves out N and C.", "The formation energy is relative to N₂ molecules, H₂ molecules, hcp Cd, graphite and trigonal Se.", "No moments survive from a start with parallel spins.", "The band gap is indirect, from Γ to a point near k = (0.38, −0.25, 0.13). The least direct gap lies at the zone-boundary point k = (−0.5, 0.5, 0.5). Here k is in the reciprocal axes of the conventional cell."]}, "run_times": {"relaxation_and_ground_state": ["The learned potential PET-MAD, first guess at the structure, which DFT may not use (72 atoms): 53 s on 4 vCPUs (AMD EPYC).", "r²SCAN+rVV10 single point, 2 runs (72 atoms, 12 k-points, spin-polarised): 18 to 19 s each on 16 vCPUs (AMD EPYC).", "r²SCAN+rVV10 relaxation, 5 runs (72 atoms): from 12 s (8 k-points, 2 steps) to 61 s (12 k-points, 15 steps) on 16 vCPUs (AMD EPYC), summing to 2.6 min.", "r²SCAN+rVV10 single point with band energies, 3 runs (72 atoms, 12 k-points): from 21 s (bands at 15 k-points) to 60 s (bands at 95 k-points) on 16 vCPUs (AMD EPYC), summing to 1.9 min.", "Together these used 86 vCPU-minutes."]}}